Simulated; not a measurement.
{"formula": "VCoSi", "space_group": "P2_1/m", "property": "Bader charges", "method": {"name": "r²SCAN, with Bader's analysis of the density", "program": "our DFT code", "known_error": "In our tests on over 100 crystals, our DFT code's and VASP's mean charges of an element differed by 0.01 e in the median, and by about 0.3 e at most, in perchlorates, where our DFT code's match a calculation with all the electrons."}, "notes": ["Sites are numbered by element in the order of the structure's list, and are given only where an element's atoms differ by 0.05 e or more.", "A Bader charge is not an oxidation state: in a salt it's usually smaller, and in an alloy it also counts how the atoms share the space.", "Our own script averages the atoms' charges, and gives any maximum of the density on a bond between two like atoms of a non-metal or metalloid to those atoms.", "Electrons between the atoms, as in an electride, count as an atom's unless the density has a maximum there.", "The remaining notes are on the crystal's structure and ground state.", "r²SCAN puts the magnetic metals Cr, Fe and Co too low in energy beside many of their compounds, so one that has been made can seem unstable, most of all where that element is among its competing phases.", "r²SCAN can give a metal moments that are too large, or that the real one lacks, and can choose the wrong order."], "structure": {"cell": {"a": 5.933, "b": 3.547, "c": 10.161, "beta": 90.34}, "sites": [["V", "2e", 0.0147, 0.25, 0.2047], ["V", "2e", 0.5259, 0.25, 0.1218], ["V", "2e", 0.6598, 0.25, 0.4207], ["Co", "2e", 0.0087, 0.25, 0.5899], ["Co", "2e", 0.1418, 0.25, 0.9596], ["Co", "2e", 0.6405, 0.25, 0.705], ["Si", "2e", 0.2356, 0.25, 0.4122], ["Si", "2e", 0.2711, 0.25, 0.7498], ["Si", "2e", 0.7642, 0.25, 0.9181]], "relaxed_in": "r²SCAN", "starting_structure": "a calculated one from the Alexandria database"}, "values": {"mean_charges_e": {"V": 1.1, "Co": -0.71, "Si": -0.39}, "charges_of_unlike_sites_e": {"V1": 1.13, "V2": 1.08, "V3": 1.1, "Co1": -0.64, "Co2": -0.78, "Co3": -0.72, "Si1": -0.27, "Si2": -0.56, "Si3": -0.34}, "mean_basin_volumes_Å3": {"V": 9.9, "Co": 12.4, "Si": 13.3}}, "ground_state": {"method": "r²SCAN", "program": "our DFT code", "energy_above_hull_meV_per_atom": 30, "magnetic_order": "antiferromagnetic"}, "notes_on_the_results": {"notes": ["The remaining notes are on the crystal's structure and ground state.", "The crystal lies 30 meV per atom above another structure of this formula, a measured one (COD 8102916) in space group Pnma."]}, "run_times": {"this_property": ["Our DFT code, r²SCAN single point with Bader charges (18 atoms, 440 k-points, spin-polarised): 9.3 min on 16 vCPUs (Intel Xeon)."]}}